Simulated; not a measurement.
{"series": "Guests making the same hops into vacancies of amorphous Ni₆₀Nb₄₀, in which only the guest changes", "guest": "P", "host": "amorphous Ni₆₀Nb₄₀", "what": "One P atom on a site of Nb or Ni, hopping into a vacancy of that site's element beside it. A real glass needn't diffuse by vacancies, which can close up, above all when it's warm.", "method": "Plane-wave PAW DFT in our DFT code, in neutral cells at the host's own lattice, with a Gaussian smearing of 0.1 eV and no vibrational terms. r²SCAN relaxed the atoms to about 0.025 eV/Å, and ran climbing-image elastic bands to 0.06, at the one k-point (¼, ¼, ¼) and without the program's default test that a top has only one unstable direction. Its energies are single points with a search for lower electronic states, on a shifted 2×2×2 mesh, with a smooth cutoff centred on 510 eV, and are extrapolated to no smearing. PBEsol and RPBE have the same structures, scaled to the host's volume in that functional, with no relaxation or search of their own, so a very low barrier can come out negative. They start from r²SCAN's state, or for a foreign guest from V to Ni afresh, with a moment on it.", "search": "The learned potential PET-MAD-S 1.6 tried 96 random vacancies, each with up to three of its nearest like atoms. 64 stayed open at both ends of a hop with a barrier, and each took its easiest such hop. r²SCAN ran 12 of them for the host's own atom, and these are among those that it confirmed. So they aren't a fair sample of all its sites, and probably favour that atom over a guest. A guest starts from that atom's band. The potential also relaxed three bowed paths for it, and r²SCAN ran the lowest that went another way, if that was about as low. Other neighbours' hops, and the vacancy's way back round the guest, weren't tried.", "definitions": "The substitution energy is that of exchanging a host atom for the guest, with both elements as reservoirs. It and the binding count from any lower state to which the host relaxed once its atom was put back (host_settled_by_eV). A vacancy's formation energy is against its own element too. The binding is positive where the guest makes the vacancy cheaper to form. The barrier is the path's top over its start. The activation over the host's own atom is the guest's barrier, less that atom's on the same hop and less the binding. An element's reference is its crystal, relaxed in each functional: black P, which swells by over 30% in RPBE; body-centred cubic Nb; face-centred cubic Ni (μB an atom: 0.7 in r²SCAN, 0.6 in PBEsol, 0.7 in RPBE). A rate is (kT/h) exp(−barrier/kT), with that prefactor assumed, for a guest that is already at the start. It ignores the hop back, and so is no rate of diffusion. Neighbours lie within 0.45 Å of the sum of the two covalent radii. Charges and volumes are Bader's, and are null where the program warned of unstable basins at or beside the guest, and for Be, whose charges proved erratic. Moments are Hirshfeld's, and in a host that is otherwise no magnet a small one on the cell alone may be an artefact. atoms_near lists those within 3.6 Å of the guest, by their x, y and z from it in Å. band is at the one k-point, and gives each image's distance of the guest from its start in Å, and its energy in eV. Of the other bands, an unfinished one was usually stopped as too high, so its top is no saddle, and one to no well ends under 0.05 eV below its top. band's_warnings are the program's own codes. estimated_change_at_a_relaxed_volume_eV comes from the pressures and the bulk modulus, and isn't included in any value.", "lab_check": "This missed its check. In 14 cases in glasses of metals alone, changes between guests in the main method's mean activation over the host's own atom were set against those in measured activation energies of diffusion (Hahn et al., 1987; Dörner and Mehrer, 1991; Sharma et al., 1994; Faupel et al., 2003). They were off by a mean of 0.28 eV, or 99% of their measured size, and 3 of the 6 over 0.3 eV had the right sign. No barrier, binding, substitution energy or vacancy's energy was checked by itself.", "known_errors": "Sites differ, and one guest's barriers in one host scatter by a median 60% of their mean. A missed path leaves a barrier too high. Twice as many bowed paths from another seed moved 48 barriers by a mean of 0.000 eV (0.0% of their mean size). Going from the one k-point to the mesh moved 1309 barriers of voids and vacancies by a mean of 0.05 eV (5% of their mean size), and a 3×3×3 mesh then moved 16 voids' barriers by a mean of 0.02 eV (1% of their mean size). VASP's r²SCAN, on the same structures, differed from 23 barriers by a mean of 0.005 eV (0.5% of their mean size). The test of a top's order left 13 voids' barriers unchanged, 12 of them in metallic glasses. Three more, in trial cells of nitrides, gave no comparison, as the repeat found a lower start. No larger cell was tried.", "the_host": {"cells": "3 periodic cells with no surface, chosen from four or five for a low energy and no strong Bragg peak, though so small a cell can be partly ordered or demixed. Learned potentials quenched them from the melt (NEP89, under 1 GPa, at about 1, 2 and 6 K/ps). The learned PET-MAD-S 1.6 annealed each briefly and kept whichever of 580 or more local disturbances, swaps of unlike atoms among them, lowered it, and r²SCAN relaxed it to about zero stress. Such a glass can still settle further, and a deposited film can be more porous, less pure or crystalline.", "atoms_in_a_cell": {"Nb": 40, "Ni": 60}, "in_r²SCAN_without_spin": {"density_g_cm3": 8.9, "one_cell's_rough_bulk_modulus_GPa": 210, "states_at_the_Fermi_level_per_eV_and_atom": 0.9, "mean_Bader_charges_e": {"Nb": 0.94, "Ni": -0.62}}}, "over_the_hops": {"on_Nb_sites": {"substitution_energy_eV": {"count": 2, "mean": {"r²SCAN": -0.59, "PBEsol": -0.63, "RPBE": -0.37}, "r²SCAN's_range": [-0.67, -0.51], "r²SCAN's_standard_error": 0.08, "methods'_agreement_beyond_0.05_eV": {"on_each_member's_sign": {"agree": 2, "disagree": 0}, "on_each_pair's_order": {"agree": 1, "disagree": 0}}}, "binding_to_the_vacancy_eV": {"count": 1, "mean": {"r²SCAN": 0.08, "PBEsol": 0.0, "RPBE": 0.06}, "methods'_agreement_beyond_0.05_eV": {"on_each_member's_sign": {"agree": 0, "disagree": 0, "too_close_to_tell": 1}}}, "barrier_eV": {"count": 2, "mean": {"r²SCAN": 0.23, "PBEsol": 0.27, "RPBE": 0.28}, "r²SCAN's_range": [0.2, 0.27], "r²SCAN's_standard_error": 0.04, "methods'_agreement_beyond_0.05_eV": {"on_each_member's_sign": {"agree": 2, "disagree": 0}, "on_each_pair's_order": {"agree": 0, "disagree": 0, "too_close_to_tell": 1}}}, "activation_over_the_host's_own_atom_eV": {"count": 1, "mean": {"r²SCAN": -0.64, "PBEsol": -0.6, "RPBE": -0.62}, "methods'_agreement_beyond_0.05_eV": {"on_each_member's_sign": {"agree": 1, "disagree": 0}}}}, "on_Ni_sites": {"substitution_energy_eV": {"count": 2, "mean": {"r²SCAN": -1.52, "PBEsol": -1.55, "RPBE": -1.26}, "r²SCAN's_range": [-1.53, -1.5], "r²SCAN's_standard_error": 0.01, "methods'_agreement_beyond_0.05_eV": {"on_each_member's_sign": {"agree": 2, "disagree": 0}, "on_each_pair's_order": {"agree": 0, "disagree": 0, "too_close_to_tell": 1}}}, "binding_to_the_vacancy_eV": {"count": 2, "mean": {"r²SCAN": 0.21, "PBEsol": 0.18, "RPBE": 0.17}, "r²SCAN's_range": [0.14, 0.27], "r²SCAN's_standard_error": 0.07, "methods'_agreement_beyond_0.05_eV": {"on_each_member's_sign": {"agree": 2, "disagree": 0}, "on_each_pair's_order": {"agree": 1, "disagree": 0}}}, "barrier_eV": {"count": 2, "mean": {"r²SCAN": 0.25, "PBEsol": 0.23, "RPBE": 0.2}, "r²SCAN's_range": [0.17, 0.33], "r²SCAN's_standard_error": 0.08, "methods'_agreement_beyond_0.05_eV": {"on_each_member's_sign": {"agree": 2, "disagree": 0}, "on_each_pair's_order": {"agree": 1, "disagree": 0}}}, "activation_over_the_host's_own_atom_eV": {"count": 2, "mean": {"r²SCAN": -0.29, "PBEsol": -0.25, "RPBE": -0.21}, "r²SCAN's_range": [-0.3, -0.27], "r²SCAN's_standard_error": 0.02, "methods'_agreement_beyond_0.05_eV": {"on_each_member's_sign": {"agree": 2, "disagree": 0}, "on_each_pair's_order": {"agree": 0, "disagree": 0, "too_close_to_tell": 1}}}}}, "hops": [{"hop": 1, "cell": 1, "between_sites_of": "Nb", "barrier_eV": {"r²SCAN": 0.27, "PBEsol": 0.29, "RPBE": 0.35}, "end_over_start_eV": {"r²SCAN": -2.16, "PBEsol": -2.29, "RPBE": -1.96}, "substitution_energy_eV": {"r²SCAN": -0.51, "PBEsol": -0.57, "RPBE": -0.29}, "binding_to_the_vacancy_eV": {"r²SCAN": 0.08, "PBEsol": 0.0, "RPBE": 0.06}, "activation_over_the_host's_own_atom_eV": {"r²SCAN": -0.64, "PBEsol": -0.6, "RPBE": -0.62}, "barrier_of_the_host's_own_atom_eV": {"r²SCAN": 0.83, "PBEsol": 0.89, "RPBE": 0.91}, "vacancy's_formation_energy_with_no_guest_eV": {"r²SCAN": 2.83, "PBEsol": 2.92, "RPBE": 2.54}, "log10_of_the_hop's_rate_per_s": {"100 °C": {"r²SCAN": 9.2, "PBEsol": 9.0, "RPBE": 8.1, "spread": 1.1}, "400 °C": {"r²SCAN": 11.1, "PBEsol": 11.0, "RPBE": 10.5, "spread": 0.6}}, "in_r²SCAN": {"with_no_vacancy": {"distance_from_the_site_Å": 0.5, "neighbours": {"Nb": {"count": 6, "shortest_Å": 2.56, "mean_Å": 2.77}, "Ni": {"count": 3, "shortest_Å": 2.38, "mean_Å": 2.47}}, "charge_e": -1.04, "volume_Å³": 17.9, "moment_μB": 0.0}, "at_the_start": {"neighbours": {"Nb": {"count": 4, "shortest_Å": 2.52, "mean_Å": 2.72}, "Ni": {"count": 3, "shortest_Å": 2.29, "mean_Å": 2.38}}, "charge_e": -0.91, "volume_Å³": 18.6, "moment_μB": 0.0, "atoms_near": "Ni 1.11 -2.00 0.05; Ni 1.69 -0.11 1.68; Ni 0.15 -1.33 -2.08; Nb 0.00 1.35 -2.12; Nb -0.63 -1.48 2.01; Nb -1.59 -2.26 -0.57; Ni -2.03 -0.17 -2.15; Nb -2.95 0.19 0.28; Ni 2.06 2.32 -0.42; Nb 0.99 2.45 1.82; Ni -2.27 2.27 -1.09; Ni -0.03 0.82 3.32"}, "at_the_top": {"neighbours": {"Nb": {"count": 2, "shortest_Å": 2.58, "mean_Å": 2.77}, "Ni": {"count": 4, "shortest_Å": 2.18, "mean_Å": 2.31}}, "charge_e": -0.59, "volume_Å³": 18.6, "moment_μB": 0.0, "atoms_near": "Ni 0.58 -0.45 2.05; Ni -0.02 -2.19 0.26; Ni 0.81 2.07 -0.28; Nb -1.27 1.18 -1.91; Ni -1.02 -1.51 -1.84; Nb -0.19 2.17 2.01; Ni 2.38 -1.64 0.86; Ni 1.22 -2.21 -1.85; Nb -1.75 -1.71 2.18; Nb 2.99 0.92 1.35; Ni 1.37 1.65 -2.79"}, "moving_most_across_the_top": "the guest", "at_the_end": {"neighbours": {"Nb": {"count": 3, "shortest_Å": 2.77, "mean_Å": 2.85}, "Ni": {"count": 7, "shortest_Å": 2.19, "mean_Å": 2.32}}, "charge_e": -0.62, "volume_Å³": 13.9, "moment_μB": 0.0}, "jump_Å": 2.73, "neighbours_left_behind": 4, "other_atoms_that_moved_over_1_Å": ["Ni 2.0", "Nb 1.8", "Nb 1.4", "Ni 1.2", "Ni 1.2"], "band": [[0.0, 0.0], [1.2, 0.34], [2.0, 0.1], [2.1, -0.24], [2.2, -0.7], [2.5, -0.88], [2.8, -1.36], [2.8, -1.58], [2.8, -1.79], [2.7, -1.94], [2.7, -2.09]], "other_bands'_tops_eV": ["0.34"], "moved_with_spin": false, "rise_in_the_cell's_pressure_from_start_to_top_GPa": 0.13, "estimated_change_at_a_relaxed_volume_eV": {"barrier": 0.01}}, "notes_on_the_results": {"doubts": ["At the end, a host atom lies over 1 Å from its place in the hop of the host's own atom."]}}, {"hop": 2, "cell": 1, "between_sites_of": "Nb", "no_binding": "The guest's places with and without the vacancy are 1.6 Å apart, so the difference between two sites might count as binding.", "barrier_eV": {"r²SCAN": 0.2, "PBEsol": 0.25, "RPBE": 0.2}, "end_over_start_eV": {"r²SCAN": -0.12, "PBEsol": -0.12, "RPBE": -0.09}, "substitution_energy_eV": {"r²SCAN": -0.67, "PBEsol": -0.69, "RPBE": -0.45}, "barrier_of_the_host's_own_atom_eV": {"r²SCAN": 0.77, "PBEsol": 0.83, "RPBE": 0.78}, "vacancy's_formation_energy_with_no_guest_eV": {"r²SCAN": 2.2, "PBEsol": 2.27, "RPBE": 2.02}, "log10_of_the_hop's_rate_per_s": {"100 °C": {"r²SCAN": 10.2, "PBEsol": 9.5, "RPBE": 10.1, "spread": 0.7}, "400 °C": {"r²SCAN": 11.7, "PBEsol": 11.3, "RPBE": 11.6, "spread": 0.4}}, "in_r²SCAN": {"with_no_vacancy": {"distance_from_the_site_Å": 0.7, "neighbours": {"Nb": {"count": 3, "shortest_Å": 2.55, "mean_Å": 2.76}, "Ni": {"count": 6, "shortest_Å": 2.2, "mean_Å": 2.34}}, "charge_e": -0.71, "volume_Å³": 15.1, "moment_μB": 0.0}, "at_the_start": {"neighbours": {"Nb": {"count": 3, "shortest_Å": 2.61, "mean_Å": 2.73}, "Ni": {"count": 6, "shortest_Å": 2.21, "mean_Å": 2.34}}, "charge_e": -0.66, "volume_Å³": 15.2, "moment_μB": 0.0, "atoms_near": "Ni 1.15 0.02 1.89; Ni -0.41 -1.66 -1.48; Ni 0.61 2.24 -0.30; Ni 1.09 0.40 -2.05; Ni 1.68 -1.62 -0.40; Ni -1.19 -0.54 2.14; Nb -2.61 0.10 -0.07; Nb 2.69 0.69 0.00; Nb -0.85 2.03 1.71; Ni -1.82 2.70 -0.57; Ni -2.12 -2.39 0.89; Ni -0.94 -0.03 -3.37"}, "at_the_top": {"neighbours": {"Nb": {"count": 1, "shortest_Å": 2.74, "mean_Å": 2.74}, "Ni": {"count": 5, "shortest_Å": 2.16, "mean_Å": 2.18}}, "charge_e": -0.43, "volume_Å³": 15.9, "moment_μB": 0.0, "atoms_near": "Ni -1.02 0.65 1.78; Ni -0.06 -0.65 -2.06; Ni 1.37 0.90 1.43; Ni 1.96 -0.57 -0.80; Ni -1.78 -1.28 0.48; Nb -2.43 1.16 -0.52; Ni 0.73 -2.98 -0.86; Ni 1.36 1.49 -2.49; Nb 2.80 1.84 -0.42; Nb -0.53 3.17 1.23; Ni -2.39 -0.32 -2.47; Nb -0.46 -1.48 3.10; Nb -1.65 -2.68 -1.62; Ni -0.75 -3.33 1.13"}, "moving_most_across_the_top": "the guest", "at_the_end": {"neighbours": {"Nb": {"count": 1, "shortest_Å": 2.93, "mean_Å": 2.93}, "Ni": {"count": 7, "shortest_Å": 2.18, "mean_Å": 2.31}}, "charge_e": -0.47, "volume_Å³": 14.8, "moment_μB": 0.0}, "jump_Å": 2.18, "neighbours_left_behind": 5, "other_atoms_that_moved_over_1_Å": [], "band": [[0.0, 0.0], [0.2, 0.05], [0.7, 0.03], [1.2, 0.18], [1.6, 0.09], [2.1, -0.06], [2.2, -0.14]], "moved_with_spin": false, "rise_in_the_cell's_pressure_from_start_to_top_GPa": 0.32, "estimated_change_at_a_relaxed_volume_eV": {"barrier": 0.03}}}, {"hop": 3, "cell": 2, "between_sites_of": "Ni", "barrier_eV": {"r²SCAN": 0.33, "PBEsol": 0.3, "RPBE": 0.27}, "end_over_start_eV": {"r²SCAN": -0.63, "PBEsol": -0.69, "RPBE": -0.57}, "substitution_energy_eV": {"r²SCAN": -1.53, "PBEsol": -1.56, "RPBE": -1.25}, "binding_to_the_vacancy_eV": {"r²SCAN": 0.27, "PBEsol": 0.24, "RPBE": 0.23}, "activation_over_the_host's_own_atom_eV": {"r²SCAN": -0.3, "PBEsol": -0.3, "RPBE": -0.26}, "barrier_of_the_host's_own_atom_eV": {"r²SCAN": 0.36, "PBEsol": 0.36, "RPBE": 0.3}, "vacancy's_formation_energy_with_no_guest_eV": {"r²SCAN": 2.02, "PBEsol": 2.16, "RPBE": 1.91}, "log10_of_the_hop's_rate_per_s": {"100 °C": {"r²SCAN": 8.4, "PBEsol": 8.8, "RPBE": 9.3, "spread": 0.9}, "400 °C": {"r²SCAN": 10.7, "PBEsol": 10.9, "RPBE": 11.2, "spread": 0.5}}, "in_r²SCAN": {"with_no_vacancy": {"distance_from_the_site_Å": 0.2, "neighbours": {"Nb": {"count": 5, "shortest_Å": 2.52, "mean_Å": 2.71}, "Ni": {"count": 5, "shortest_Å": 2.2, "mean_Å": 2.35}}, "charge_e": -1.01, "volume_Å³": 15.2, "moment_μB": 0.0}, "at_the_start": {"neighbours": {"Nb": {"count": 5, "shortest_Å": 2.57, "mean_Å": 2.7}, "Ni": {"count": 4, "shortest_Å": 2.16, "mean_Å": 2.34}}, "charge_e": -1.01, "volume_Å³": 16.7, "moment_μB": 0.0, "atoms_near": "Ni 1.55 0.51 1.41; Ni -1.33 1.09 -1.51; Ni 2.24 0.32 -0.87; Ni 0.74 2.15 -1.03; Nb -1.45 -2.12 -0.15; Nb 0.40 -1.00 -2.34; Nb -2.38 0.72 0.87; Nb -0.42 -1.38 2.46; Nb 0.05 2.60 1.23; Ni -0.46 1.12 3.01"}, "at_the_top": {"neighbours": {"Nb": {"count": 3, "shortest_Å": 2.48, "mean_Å": 2.56}, "Ni": {"count": 3, "shortest_Å": 2.13, "mean_Å": 2.28}}, "charge_e": -0.85, "volume_Å³": 16.6, "moment_μB": 0.0, "atoms_near": "Ni 0.85 1.42 1.35; Ni 1.70 1.16 -0.93; Ni -1.46 1.55 -1.23; Nb -2.07 -1.35 -0.18; Nb -0.16 -0.25 -2.49; Nb -0.96 -0.63 2.43; Ni 2.65 -0.48 1.07; Ni 0.14 -2.72 -1.47; Nb 2.49 -1.17 -1.67; Ni 0.26 3.09 -0.99; Nb -2.82 1.50 0.84; Ni -0.28 -3.33 0.87; Ni 1.32 -2.09 2.53"}, "moving_most_across_the_top": "the guest", "at_the_end": {"neighbours": {"Nb": {"count": 5, "shortest_Å": 2.68, "mean_Å": 2.75}, "Ni": {"count": 6, "shortest_Å": 2.24, "mean_Å": 2.44}}, "charge_e": -0.95, "volume_Å³": 15.4, "moment_μB": 0.0}, "jump_Å": 2.22, "neighbours_left_behind": 4, "other_atoms_that_moved_over_1_Å": ["Ni 1.8"], "band": [[0.0, 0.0], [0.4, 0.16], [1.0, 0.39], [1.7, -0.04], [2.1, -0.31], [2.2, -0.48], [2.2, -0.57]], "moved_with_spin": false, "rise_in_the_cell's_pressure_from_start_to_top_GPa": -0.07, "estimated_change_at_a_relaxed_volume_eV": {"barrier": 0.0}}, "notes_on_the_results": {"doubts": ["At the end, a host atom lies over 1 Å from its place in the hop of the host's own atom."]}}, {"hop": 4, "cell": 3, "between_sites_of": "Ni", "barrier_eV": {"r²SCAN": 0.17, "PBEsol": 0.16, "RPBE": 0.14}, "end_over_start_eV": {"r²SCAN": -1.0, "PBEsol": -1.03, "RPBE": -0.85}, "substitution_energy_eV": {"r²SCAN": -1.5, "PBEsol": -1.54, "RPBE": -1.27}, "binding_to_the_vacancy_eV": {"r²SCAN": 0.14, "PBEsol": 0.11, "RPBE": 0.12}, "activation_over_the_host's_own_atom_eV": {"r²SCAN": -0.27, "PBEsol": -0.2, "RPBE": -0.15}, "barrier_of_the_host's_own_atom_eV": {"r²SCAN": 0.3, "PBEsol": 0.25, "RPBE": 0.17}, "vacancy's_formation_energy_with_no_guest_eV": {"r²SCAN": 1.45, "PBEsol": 1.59, "RPBE": 1.39}, "log10_of_the_hop's_rate_per_s": {"100 °C": {"r²SCAN": 10.6, "PBEsol": 10.7, "RPBE": 11.1, "spread": 0.5}, "400 °C": {"r²SCAN": 11.9, "PBEsol": 11.9, "RPBE": 12.1, "spread": 0.2}}, "in_r²SCAN": {"with_no_vacancy": {"distance_from_the_site_Å": 0.2, "neighbours": {"Nb": {"count": 6, "shortest_Å": 2.52, "mean_Å": 2.66}, "Ni": {"count": 3, "shortest_Å": 2.2, "mean_Å": 2.3}}, "charge_e": -1.15, "volume_Å³": 15.9, "moment_μB": 0.0}, "at_the_start": {"neighbours": {"Nb": {"count": 6, "shortest_Å": 2.53, "mean_Å": 2.65}, "Ni": {"count": 2, "shortest_Å": 2.2, "mean_Å": 2.31}}, "charge_e": -1.19, "volume_Å³": 17.3, "moment_μB": 0.0, "atoms_near": "Ni -0.77 -0.69 1.94; Ni 2.00 -0.60 -1.22; Nb -0.11 -1.95 -1.60; Nb -0.28 1.73 -1.84; Nb -0.08 1.81 1.83; Nb 1.81 -0.73 1.70; Nb 2.16 1.70 -0.27; Ni -2.37 0.29 -1.54; Nb -2.49 -1.41 0.26; Nb -0.27 -3.14 1.04"}, "at_the_top": {"neighbours": {"Nb": {"count": 5, "shortest_Å": 2.46, "mean_Å": 2.67}, "Ni": {"count": 2, "shortest_Å": 2.14, "mean_Å": 2.17}}, "charge_e": -1.03, "volume_Å³": 17.3, "moment_μB": 0.0, "atoms_near": "Ni 0.04 -1.18 1.78; Ni -1.57 -0.12 -1.55; Nb 0.83 1.48 1.77; Nb 0.59 1.44 -1.97; Nb 0.70 -2.10 -1.39; Nb -1.89 -1.94 0.26; Nb 2.49 -1.03 1.40; Ni -1.67 2.43 -0.99; Nb 2.96 1.27 -0.46; Nb -2.02 0.36 2.63; Ni -3.37 0.13 0.24; Ni 2.99 -1.06 -1.41"}, "moving_most_across_the_top": "the guest", "at_the_end": {"neighbours": {"Nb": {"count": 3, "shortest_Å": 2.56, "mean_Å": 2.58}, "Ni": {"count": 6, "shortest_Å": 2.15, "mean_Å": 2.32}}, "charge_e": -0.84, "volume_Å³": 14.4, "moment_μB": 0.0}, "jump_Å": 2.67, "neighbours_left_behind": 5, "other_atoms_that_moved_over_1_Å": ["Ni 1.0"], "band": [[0.0, 0.0], [0.3, 0.07], [0.9, 0.2], [1.6, -0.1], [2.1, -0.58], [2.5, -0.89], [2.7, -0.96]], "moved_with_spin": false, "rise_in_the_cell's_pressure_from_start_to_top_GPa": 0.04, "estimated_change_at_a_relaxed_volume_eV": {"barrier": 0.0}}}], "run_times": ["r²SCAN relaxations and elastic bands in our DFT code, for a hop into a vacancy, 4 runs (99 atoms): 28 to 43 s each on one H200.", "searches for lower electronic states, and single points in r²SCAN, PBEsol and RPBE, in our DFT code, 7 runs (99 to 100 atoms): 40 to 126 s each on one H200.", "a search for paths on the learned potential PET-MAD-S 1.6, 4 runs (99 atoms): 478 to 779 s each on 4 vCPUs (AMD EPYC, Intel Xeon).", "r²SCAN relaxations and elastic bands in our DFT code, for a hop into a vacancy, 4 runs (99 atoms): 25 to 65 s each on one H100.", "searches for lower electronic states, and single points in r²SCAN, PBEsol and RPBE, in our DFT code, 8 runs (99 to 100 atoms): 41 to 128 s each on one H100.", "r²SCAN relaxations in our DFT code, of a guest on the host's site, 4 runs (100 atoms): 163 to 354 s each on 8 vCPUs (AMD EPYC 9755).", "r²SCAN relaxation of an element's crystal in our DFT code, 3 runs (1 to 4 atoms): 7 to 27 s each on 8 vCPUs (AMD EPYC).", "PBEsol relaxation of an element's crystal in our DFT code, 3 runs (1 to 4 atoms): 7 to 21 s each on 8 vCPUs (AMD EPYC).", "RPBE relaxation of an element's crystal in our DFT code, 3 runs (1 to 4 atoms): 6 to 36 s each on 8 vCPUs (AMD EPYC)."]}